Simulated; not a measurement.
{"formula": "CsLiHgBr4", "space_group": "P2_1/m", "property": "refractive index and optical absorption", "method": {"name": "r²SCAN+rVV10 by independent particles, moved to HSE06's gap, without excitons, local fields, phonons or spin–orbit coupling", "program": "dft", "known_error": "In our tests on 54 crystals with direct gaps over 1.2 eV, it missed the refractive index measured below the gap by 3% on average, while Abbe numbers were about a quarter too high, and absorption near the edge was often only half the measured."}, "notes": ["If p, d or f levels of Hg form a band edge, spin–orbit coupling mixes them, which can shrink the spread between polarisations.", "The onsets share the error of HSE06's gap. In our tests on 150 semiconductors to which it gave 1 to 4 eV, HSE06 missed the measured gap by 0.3 eV on average, and was up to about 1 eV too narrow in ionic ones.", "The remaining notes are on the crystal's structure and ground state.", "The gap of a halide in r²SCAN+rVV10 is typically 25 to 35% too narrow, by our tests."], "caution": "Some of these results are doubtful; see the notes after them.", "structure": {"cell": {"a": 6.493, "b": 7.488, "c": 9.525, "beta": 104.73}, "sites": [["Cs", "2e", 0.2415, 0.25, 0.0729], ["Li", "2e", 0.3432, 0.25, 0.6878], ["Hg", "2e", 0.8254, 0.25, 0.6168], ["Br", "2e", 0.4503, 0.25, 0.4537], ["Br", "2e", 0.673, 0.25, 0.8866], ["Br", "4f", 0.1043, -0.0074, 0.7132]], "relaxed_in": "r²SCAN+rVV10", "starting_structure": "a calculated one from the Alexandria database"}, "values": {"refractive_index_at_long_wavelengths": 1.88, "electronic_permittivity": 3.52, "refractive_index_at_589_nm": 1.94, "refractive_index_at_589_nm_by_polarisation": {"at 20° from c": 1.85, "along b": 1.95, "at 35° from a": 2.02}, "birefringence_at_long_wavelengths": 0.148, "birefringence_at_589_nm": 0.172, "abbe_number": 17, "onset_of_direct_absorption_at_1_per_μm_eV": 3.37, "onset_above_band_gap_eV": 0.03, "onset_of_direct_absorption_at_10_per_μm_eV": 3.85, "direct_absorption_at_589_nm_per_μm": 0, "efficiency_of_an_ideal_solar_cell_0.5_μm_thick_by_direct_absorption_percent": 1.8}, "ground_state": {"method": "r²SCAN+rVV10", "program": "dft", "energy_above_hull_meV_per_atom": 30, "magnetic_order": "none"}, "notes_on_the_results": {"notes": ["Every transition is moved up by 0.75 eV, which makes the least direct gap 3.35 eV, as in HSE06. That is also its band gap.", "The transition across r²SCAN+rVV10's least direct gap, at Γ, is allowed: its Kane energy 2|p|²/m is 1.52 eV, as a mean over polarisations.", "Some polarisation reaches 1 per μm at 3.35 eV, and at 3.88 eV all of them do, a spread of 0.54 eV. The first polarisation lies along b and the last nearly perpendicular to the bc plane, 90° apart.", "Up to 10 eV, the mean ε₂, smoothed by 0.1 eV, has peaks of 2.1 at 4.5 eV, 3.3 at 6.3 eV, 4.0 at 7.9 eV and 4.3 at 9.5 eV.", "Spin–orbit coupling, which is left out, narrows the least direct gap by 0.07 eV, and may move the onsets by as much."]}, "run_times": {"this_property": ["HSE06 single point with band energies (14 atoms, 24 k-points, bands at 4 k-points): 31 s on 16 vCPUs (Intel Xeon).", "r²SCAN+rVV10 single point with independent-particle optics (14 atoms, 40 k-points, 138 bands, k·p interpolation between the k-points): 2.1 min on 4 vCPUs (Intel Xeon).", "r²SCAN+rVV10 single point with independent-particle optics (14 atoms, 40 k-points, 1 k-point for the optics, 33 empty bands): 52 s on 4 vCPUs (Intel Xeon).", "Together these used 20 vCPU-minutes."]}}